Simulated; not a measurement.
{"material": "amorphous Si₂₀Sb₈Te₇₂", "family": "chalcogenide glasses", "design": {"Ge": 0, "As": 0, "Sb": 8, "Si": 20, "Ga": 0, "chalcogens": {"Te": 100}}, "nominal_atomic_percent": {"Si": 20, "Sb": 8, "Te": 72.0}, "method": "One small cell of this glass, which a learned potential quenched from the melt. r²SCAN-D3 in the DFT code relaxed the atoms without spin, in a cell whose volume the potential had set, and HSE06 was run on the result. A gap lies between a cell's highest filled and lowest empty levels at Γ. The gap without tail states leaves about four orbitals per hundred atoms out of each band. The formation energy is from the elements' crystals, with no correction. The quench is many orders of magnitude faster than any real melt's, and the glass has no hydrogen or pores, so a deposited film may be denser or lighter. This composition may crystallise or unmix when it is really melted. In tests r²SCAN-D3 lowered the potential's resting cells by 20 to 75 meV/atom, so the potential's structures are approximate. No glass with Sb and without Ge was compared with measurements. In such selenides this potential has given Sb four Se at 2.72 Å, where measured Ge–Ga–Sb–Se glasses have three at 2.58 Å, so this network may be its artefact.", "check_against_measurements": "None of these values has been checked against measurements.", "atoms_in_the_cell": {"Sb": 6, "Si": 16, "Te": 57}, "shows_crystalline_order": false, "formation_energy_ev_per_atom": 0.027, "r2scan_gap_ev": 0.742, "r2scan_gap_without_tail_states_ev": 1.136, "hse06_gap_ev": 1.059, "hse06_gap_without_tail_states_ev": 1.519, "relaxation": {"converged": true, "steps": 22, "energy_change_ev": -1.959, "largest_force_left_ev_per_angstrom": 0.071}, "structure_from_the_learned_potential": {"cubic_cell_side_angstrom": 14.224, "positions_angstrom": {"Sb": [[4.924, 7.39, 4.351], [6.238, 9.147, 11.605], [8.934, 12.78, 9.791], [0.876, 6.003, 12.632], [0.252, 0.35, 12.591], [12.805, 9.684, 13.584]], "Si": [[12.591, 8.681, 7.72], [6.674, 13.141, 2.111], [4.7, 0.432, 5.212], [6.309, 5.443, 10.82], [1.444, 6.975, 6.807], [9.16, 1.513, 2.139], [1.895, 3.315, 5.381], [12.951, 2.351, 5.318], [0.707, 12.306, 1.674], [11.418, 1.375, 10.857], [3.421, 3.228, 11.087], [8.827, 7.24, 5.372], [2.372, 9.978, 4.449], [9.566, 9.055, 6.661], [5.18, 5.84, 12.87], [9.363, 4.086, 5.199]], "Te": [[2.12, 10.823, 0.18], [5.695, 1.032, 1.097], [9.02, 13.384, 3.026], [3.937, 10.195, 6.451], [12.487, 11.851, 1.469], [12.58, 0.397, 3.756], [12.027, 7.709, 1.286], [10.802, 2.633, 6.658], [3.199, 5.132, 6.574], [6.105, 7.453, 9.326], [1.074, 12.147, 4.197], [10.219, 10.389, 12.673], [11.726, 9.666, 5.538], [10.382, 8.52, 8.985], [13.441, 6.291, 7.761], [5.923, 13.959, 8.476], [8.136, 1.483, 14.056], [3.826, 9.301, 2.511], [3.425, 2.066, 3.76], [4.932, 13.199, 12.394], [14.138, 4.253, 4.097], [8.761, 4.96, 11.207], [0.358, 6.779, 1.289], [3.897, 8.004, 12.757], [3.726, 3.857, 13.525], [5.166, 12.439, 4.024], [6.704, 11.418, 0.202], [8.971, 9.88, 0.948], [0.572, 1.846, 6.978], [12.925, 0.058, 9.268], [6.793, 1.341, 6.301], [11.697, 11.981, 10.325], [7.809, 10.849, 6.65], [7.707, 5.397, 6.665], [3.391, 13.988, 7.265], [0.822, 7.972, 4.577], [8.879, 7.122, 12.904], [9.66, 12.822, 7.086], [2.447, 8.686, 8.463], [9.023, 1.349, 10.088], [6.804, 6.073, 0.566], [12.234, 3.772, 10.774], [1.785, 4.759, 10.016], [11.512, 2.352, 2.065], [4.736, 11.297, 10.406], [11.542, 0.318, 13.138], [7.732, 3.079, 3.53], [0.05, 10.31, 8.643], [10.688, 5.976, 4.199], [13.081, 7.568, 11.464], [2.908, 0.757, 10.958], [4.651, 5.395, 2.404], [1.318, 0.439, 0.967], [5.529, 3.342, 9.694], [13.487, 3.72, 13.228], [7.468, 8.379, 3.597], [0.76, 11.765, 12.095]]}}, "structure_relaxed_by_dft": {"cubic_cell_side_angstrom": 14.224, "positions_angstrom": {"Sb": [[5.185, 7.321, 4.164], [6.076, 9.558, 11.621], [8.942, 12.348, 9.133], [0.789, 5.797, 12.687], [0.095, 0.322, 12.879], [12.888, 9.042, 14.008]], "Si": [[12.674, 8.585, 7.501], [6.562, 13.508, 2.057], [4.663, 0.678, 5.276], [6.442, 5.706, 10.897], [1.552, 6.871, 6.861], [9.355, 1.493, 2.138], [1.835, 3.373, 5.6], [12.946, 2.307, 5.589], [0.451, 12.192, 1.863], [11.331, 0.921, 10.968], [3.565, 3.333, 11.031], [8.956, 7.201, 5.203], [2.495, 9.866, 4.53], [9.731, 9.094, 6.33], [5.221, 5.945, 12.921], [9.52, 4.125, 5.206]], "Te": [[1.846, 10.751, 0.28], [5.959, 1.454, 0.883], [8.869, 13.427, 3.063], [4.005, 10.017, 6.6], [12.262, 11.81, 1.753], [12.563, 0.217, 4.18], [11.082, 7.097, 0.718], [10.804, 2.755, 6.896], [3.325, 5.084, 6.726], [6.24, 7.762, 9.404], [1.141, 11.981, 4.358], [10.036, 10.566, 12.523], [11.97, 9.555, 5.275], [10.428, 8.396, 8.699], [13.543, 6.224, 7.786], [5.996, 13.93, 8.373], [8.564, 1.372, 13.953], [4.079, 9.465, 2.638], [3.172, 2.129, 3.885], [4.951, 13.677, 12.421], [14.107, 4.14, 4.201], [8.821, 5.467, 11.725], [13.826, 6.84, 1.397], [4.006, 8.131, 12.961], [3.739, 3.961, 13.453], [4.844, 12.858, 3.758], [6.261, 11.648, 0.281], [8.805, 10.514, 0.732], [0.597, 1.941, 7.276], [12.98, 13.967, 9.463], [6.808, 1.483, 6.281], [11.704, 11.527, 9.721], [8.048, 10.902, 5.832], [7.694, 5.41, 6.467], [3.408, 14.168, 7.337], [1.063, 7.777, 4.591], [8.624, 7.947, 13.115], [9.656, 13.003, 6.56], [2.483, 8.667, 8.491], [8.953, 0.764, 10.141], [6.983, 5.553, 0.486], [12.057, 3.335, 10.656], [1.741, 4.766, 10.103], [11.828, 1.977, 2.214], [4.471, 11.666, 10.46], [11.407, 14.062, 13.234], [7.957, 3.19, 3.427], [0.064, 10.317, 8.477], [11.013, 5.989, 4.444], [13.572, 7.848, 11.455], [2.879, 0.892, 11.061], [4.895, 5.233, 2.351], [1.141, 0.35, 1.218], [5.785, 3.528, 9.808], [13.087, 3.744, 13.185], [7.698, 8.114, 3.224], [0.502, 11.756, 12.305]]}}, "run_times": ["a learned potential's quench at 0.5 K/ps in LAMMPS, 4 melts to a run, 4 runs (400 atoms): 8,549 to 8,586 s each on 4 vCPUs (AMD EPYC).", "a learned potential's quench of 6 small cells in LAMMPS (79 atoms): 295 s on 4 vCPUs (AMD EPYC).", "r²SCAN-D3 relaxation, 6 runs (79 to 83 atoms): 109 to 739 s each on 16 vCPUs (AMD EPYC, Intel Xeon).", "r²SCAN-D3 single point, 6 runs (79 to 83 atoms): 10 to 18 s each on 16 vCPUs (AMD EPYC, Intel Xeon).", "HSE06 single point, 6 runs (79 to 83 atoms): 28 to 104 s each on 16 vCPUs (AMD EPYC, Intel Xeon)."]}